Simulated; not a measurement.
{"material": "amorphous HfSiO₄", "defect": "Pb in place of Hf", "method": "These results are calculated by density functional theory, in the hybrid HSE06 unless a key names another functional. The film is modelled by 6 periodic cells, with no surface, which were chosen from 8 for a low energy, a wide gap and few dangling bonds. First the learned potential PET-MAD-S 1.6 quenched them from the melt at about 70 K/ps, with springs to keep hot anions from pairing. r²SCAN then aged each by keeping whichever of over 100 local disturbances lowered it, and r²SCAN+rVV10 relaxed it to zero stress. Plain r²SCAN then relaxed its atoms once more. Each site is a random Hf atom of a cell. The film only relaxes about the defect, and isn't melted or annealed with it, so an impurity that was there during growth may be bonded otherwise. Our plane-wave PAW DFT code relaxed each charge at fixed volume and spin, first in r²SCAN (500 eV) from distorted starts and from the neighbouring charges' structures, and then in HSE06 (450 eV) from the best of those, at Γ. Spin–orbit coupling and zero-point motion are left out. Charged cells have Kumagai and Oba's correction, and vertical levels that of Gake et al., both in our own code, with the film's dielectric constants from perturbation theory in r²SCAN, at Γ in one to three of its cells.", "known_error": "In our tests, mostly on vacancies, H and main-group guests in oxides and nitrides, a site's thermodynamic level in HSE06 moved by 0.05 eV in VASP at the same structures (root mean square), by 0.2 in a cell four times as large, and by 0.2 with 60% more starts, which moved a mean of six sites by 0.1. Most hardly moved, and a few by 1 eV or more. Those starts moved HSE06's vertical levels by 0.4 eV, and formation energies in both HSE06 and r²SCAN by 0.2, apart from two sites in Si₃N₄. Where we compared them, HSE06's gaps of such cells lay from about 1.5 eV under measured ones (SiO₂ and AlN) to about 1 over (Nb₂O₅), so whether a level near an edge is in a real film's gap isn't settled.", "check_against_measurements": "In HSE06, eleven vertical levels in amorphous oxides were 0.9 eV from measured absorption, photoemission and detrapping energies (root mean square), which misses our bar of 0.6, though an absorption also has the attraction that these leave out. The error in a change was 1.2 eV, against 2.1 for predicting none. HSE06's thermodynamic levels in two silicate glasses failed against redox potentials in melts: under 80% of pairs were in order, and changes were worse than predicting none. A melt compensates each charge and these cells don't, and the errors follow the defect's charge, by about 1 eV for each unit.", "definitions": "A level is the Fermi level at which two relaxed charges are equal in energy, whatever barrier lies between them. A vertical level keeps the atoms of its first charge, and has no attraction between electron and hole. Each method's edges are its own highest filled and lowest empty levels of the same cell with nothing added. They can be tail states, and they and the film's own traps can lie on the miscoordinated atoms that a fast quench leaves. U is the level at which a charge gains an electron less that at which it loses one. It is given only at sites where every carrier is on or beside the defect, and the spin on the Pb changes in both steps with no bond between anions made or broken, so its mean needn't be the difference of the mean levels. A carrier counts as spread if under about half of it lies in a sphere of 15 atoms' volume. So small a cell can't hold a shallow, hydrogen-like state. A state with no unpaired electron is spin-restricted. Each method has its own state of each charge, which is the lowest that it found, except that one with a spread carrier has to be 0.7 eV lower to count, and one with a carrier trapped elsewhere 0.5 eV. Charges that weren't tried can be lower, as the film itself can trap further carriers. A bond is any contact within 0.45 Å of the covalent radii's sum that no third atom bridges at over 80°. Formation energies have the Fermi level at the method's own valence edge, and exchange atoms with fcc Pb and hcp Hf. They leave out what the glass itself gained, where undoing the defect shows a gain. If the Pb held all the change, its formal valence would be the charge plus 4. An atom's spin or share is that in its Voronoi cell.", "charges_tried": ["+1", "0", "−1", "−2"], "site": "4 of 6", "place_angstrom": [7.79, 4.68, 6.71], "bonds_of_the_Hf_that_was_there_in_r2scan": "O at 1.88, O at 2.10, O at 2.10, O at 2.14, O at 2.17, O at 2.22 Å", "the_host_cells_atoms_by_number_of_bonds_in_r2scan": {"Hf": {"5": 4, "6": 9, "7": 5}, "O": {"2": 37, "3": 33, "4": 2}, "Si": {"4": 18}}, "structure_before_relaxing_made_from_the_r2scan_host": {"lattice_angstrom": [[11.671, 0.136, -0.065], [0.136, 11.793, 0.113], [-0.066, 0.114, 11.023]], "positions_angstrom": {"Hf1": [11.41, 11.2, 8.56], "Hf2": [4.65, 9.94, 5.41], "Hf3": [6.62, 8.73, 2.95], "Hf4": [5.67, 0.86, 3.98], "Hf5": [9.27, 8.8, 1.05], "Hf6": [10.23, 3.2, 1.16], "Hf7": [3.83, 8.27, 1.97], "Hf8": [5.29, 6.45, 5.55], "Hf9": [5.61, 5.52, 9.22], "Hf10": [6.31, 8.98, 8.08], "Hf11": [10.28, 2.3, 8.36], "Hf12": [6.39, 11.01, 0.47], "Hf13": [8.24, 10.66, 5.15], "Hf14": [5.71, 2.35, 0.66], "Hf15": [7.97, 11.83, 8.65], "Hf16": [9.15, 7.39, 5.7], "Hf17": [9.25, 2.15, 4.93], "O18": [7.54, 10.64, 6.95], "O19": [0.67, 1.09, 8.43], "O20": [11.48, 3.58, 7.49], "O21": [1.17, 6.86, 9.68], "O22": [1.81, 2.32, 6.34], "O23": [0.93, 4.69, 5.54], "O24": [10.71, 7.82, 8.32], "O25": [3.38, 10.98, 4.02], "O26": [9.76, 3.53, 10.1], "O27": [8.96, 8.13, 10.3], "O28": [9.8, 1.26, 1.34], "O29": [9.29, 5.88, 3.7], "O30": [0.27, 10.84, 6.74], "O31": [4.72, 10.29, 7.57], "O32": [9.98, 5.2, 1.3], "O33": [6.14, 0.87, 2.03], "O34": [3.28, 0.73, 7.89], "O35": [2.2, 9.01, 2.75], "O36": [5.1, 0.8, 10.74], "O37": [0.75, 9.47, 9.25], "O38": [7.55, 3.04, 0.27], "O39": [1.28, 7.79, 7.23], "O40": [2.63, 3.85, 2.88], "O41": [7.49, 4.55, 8.91], "O42": [5.82, 8.44, 6.19], "O43": [0.48, 3.04, 1.47], "O44": [7.77, 3.82, 4.8], "O45": [8.24, 8.19, 7.69], "O46": [6.71, 10.28, 9.63], "O47": [8.19, 11.91, 10.83], "O48": [2.85, 3.02, 0.34], "O49": [10.01, 11.86, 4.85], "O50": [3.21, 7.4, 0.32], "O51": [4.95, 3.49, 9.88], "O52": [6.02, 0.78, 8.04], "O53": [11.15, 2.63, 5.03], "O54": [9.58, 10.19, 8.83], "O55": [1.72, 5.28, 0.78], "O56": [2.62, 9.2, 5.48], "O57": [9.0, 2.96, 6.75], "O58": [11.02, 7.04, 5.2], "O59": [4.76, 8.36, 3.94], "O60": [8.16, 2.05, 8.95], "O61": [5.77, 5.23, 7.15], "O62": [3.35, 5.34, 9.81], "O63": [4.64, 2.51, 4.15], "O64": [10.49, 0.72, 9.95], "O65": [5.55, 7.44, 8.97], "O66": [5.17, 9.63, 1.46], "O67": [9.67, 0.57, 7.51], "O68": [6.45, 5.68, 0.0], "O69": [5.45, 6.95, 2.13], "O70": [7.2, 4.95, 2.42], "O71": [1.85, 6.92, 4.72], "O72": [10.32, 10.45, 0.78], "O73": [4.59, 5.15, 4.21], "O74": [0.56, 10.4, 4.23], "O75": [7.75, 9.99, 1.79], "O76": [9.26, 3.27, 3.03], "O77": [0.17, 5.55, 3.18], "O78": [9.28, 5.81, 6.89], "O79": [6.27, 10.54, 4.17], "O80": [7.31, 6.32, 5.37], "O81": [7.77, 7.42, 1.72], "O82": [2.49, 3.04, 8.75], "O83": [10.49, 7.73, 2.14], "O84": [10.0, 9.55, 5.61], "O85": [8.04, 8.71, 4.37], "O86": [7.51, 0.94, 4.7], "O87": [4.97, 3.69, 1.9], "O88": [4.8, 0.22, 5.76], "O89": [3.67, 6.99, 6.59], "Si90": [9.37, 8.56, 8.81], "Si91": [6.72, 6.18, 1.47], "Si92": [3.33, 3.66, 9.94], "Si93": [0.61, 7.98, 8.66], "Si94": [10.43, 6.18, 2.49], "Si95": [9.82, 11.92, 0.34], "Si96": [11.12, 10.73, 5.34], "Si97": [4.7, 0.16, 7.4], "Si98": [4.22, 3.85, 3.33], "Si99": [2.11, 9.98, 4.02], "Si100": [0.49, 3.26, 6.1], "Si101": [2.05, 1.76, 7.84], "Si102": [0.53, 5.99, 4.7], "Si103": [2.3, 6.34, 10.68], "Si104": [8.12, 3.38, 9.85], "Si105": [1.89, 3.8, 1.45], "Si106": [8.33, 4.56, 3.47], "Si107": [2.34, 7.66, 6.06], "Pb108": [7.79, 4.68, 6.71]}}, "gap_in_hse06_ev": 5.93, "gap_in_r2scan_ev": 4.77, "levels": [{"charges": "+1/0", "above_valence_edge_in_hse06_ev": 0.89, "below_conduction_edge_in_hse06_ev": 5.04, "above_valence_edge_in_r2scan_ev": 0.15}, {"charges": "0/−1", "above_valence_edge_in_hse06_ev": 2.21, "below_conduction_edge_in_hse06_ev": 3.72, "above_valence_edge_in_r2scan_ev": 1.26}, {"charges": "−1/−2", "above_valence_edge_in_hse06_ev": 1.71, "below_conduction_edge_in_hse06_ev": 4.22, "above_valence_edge_in_r2scan_ev": 0.98}, {"charges": "0/−2", "above_valence_edge_in_hse06_ev": 1.96, "below_conduction_edge_in_hse06_ev": 3.97, "above_valence_edge_in_r2scan_ev": 1.12}], "vertical_levels": [{"from_charge": "+1", "to_charge": "0", "above_valence_edge_in_hse06_ev": 2.1, "below_conduction_edge_in_hse06_ev": 3.84}, {"from_charge": "0", "to_charge": "−1", "above_valence_edge_in_hse06_ev": 4.53, "below_conduction_edge_in_hse06_ev": 1.4}, {"from_charge": "−1", "to_charge": "0", "above_valence_edge_in_hse06_ev": 0.34, "below_conduction_edge_in_hse06_ev": 5.59}, {"from_charge": "−1", "to_charge": "−2", "above_valence_edge_in_hse06_ev": 3.15, "below_conduction_edge_in_hse06_ev": 2.78}, {"from_charge": "−2", "to_charge": "−1", "above_valence_edge_in_hse06_ev": 0.55, "below_conduction_edge_in_hse06_ev": 5.39}], "u_by_charge_in_hse06_ev": {"−1": -0.5}, "states_in_hse06": [{"charge": "+1", "unpaired_electrons": 1, "carriers": "on or beside the defect", "lowest_of_the_charges_tried_at_fermi_levels": "below 0.89 eV", "formation_energy_in_r2scan_ev": 8.6, "correction_included_in_hse06_ev": 0.13, "bonds_of_the_added_Pb": "O at 2.21, O at 2.28, O at 2.32, O at 2.45 Å", "new_bonds_between_anions": ["O78–O80 at 1.46 Å"], "atoms_with_most_spin": [{"atom": "O61", "spin": 0.27, "from_the_added_atom_angstrom": 2.3, "bonds": "Hf at 2.05, Hf at 2.13, Pb at 2.28 Å"}, {"atom": "O57", "spin": 0.27, "from_the_added_atom_angstrom": 2.2, "bonds": "Hf at 2.02, Hf at 2.19, Pb at 2.21 Å"}, {"atom": "Pb108", "spin": 0.26}], "other_minima": [{"uncorrected_energy_over_this_in_hse06_ev": 0.07, "unpaired_electrons": 1}, {"uncorrected_energy_over_this_in_hse06_ev": 0.28, "unpaired_electrons": 1}, {"uncorrected_energy_over_this_in_hse06_ev": 0.48, "unpaired_electrons": 1}], "unpaired_electrons_tried_in_either_method": [1], "starts": {"HSE06": 4, "r²SCAN": 21}, "largest_force_ev_per_angstrom": 0.02, "relaxed_positions_of_atoms_that_moved_over_0.15_angstrom": {"Hf8": [5.23, 6.31, 5.75], "Hf16": [8.86, 7.46, 5.64], "Hf17": [9.37, 2.17, 4.71], "O21": [1.03, 6.84, 10.0], "O23": [1.02, 4.74, 5.68], "O24": [10.87, 7.88, 8.33], "O29": [9.26, 5.96, 3.55], "O30": [0.21, 10.62, 6.87], "O32": [10.33, 5.24, 1.27], "O35": [2.14, 8.91, 2.85], "O37": [0.65, 9.52, 9.64], "O39": [1.76, 8.05, 7.81], "O40": [2.69, 3.68, 3.02], "O43": [0.59, 2.92, 1.52], "O44": [7.82, 3.73, 4.66], "O48": [2.97, 2.96, 0.42], "O52": [6.07, 0.83, 7.89], "O55": [1.82, 5.2, 0.99], "O57": [9.1, 2.82, 6.6], "O58": [10.47, 6.42, 5.75], "O59": [4.73, 8.52, 3.84], "O61": [5.28, 4.89, 7.23], "O63": [4.79, 2.55, 4.35], "O65": [5.57, 7.34, 8.69], "O68": [6.3, 5.77, 0.01], "O71": [1.05, 7.35, 5.33], "O76": [9.36, 3.39, 2.93], "O77": [0.13, 5.78, 3.49], "O78": [7.43, 6.01, 6.24], "O80": [7.2, 6.31, 4.83], "O82": [2.4, 2.96, 8.85], "O87": [5.03, 3.61, 2.03], "O89": [3.47, 6.9, 6.3], "Si93": [0.68, 8.05, 8.99], "Si102": [0.22, 6.0, 5.08], "Si103": [2.27, 6.28, 10.84], "Si105": [2.0, 3.68, 1.57], "Si107": [2.21, 7.83, 6.31], "Pb108": [6.99, 3.45, 6.8]}}, {"charge": "0", "unpaired_electrons": 0, "lowest_of_the_charges_tried_at_fermi_levels": "above 0.89 eV and below 1.96 eV", "formation_energy_in_r2scan_ev": 8.76, "bonds_of_the_added_Pb": "O at 1.99, O at 2.03, O at 2.10, O at 2.16, O at 2.19 Å", "other_minima": [{"uncorrected_energy_over_this_in_hse06_ev": 0.16, "unpaired_electrons": 0}], "unpaired_electrons_tried_in_either_method": [0], "starts": {"HSE06": 2, "r²SCAN": 21}, "largest_force_ev_per_angstrom": 0.025, "relaxed_positions_of_atoms_that_moved_over_0.15_angstrom": {"Hf8": [5.18, 6.53, 5.41], "Hf16": [9.31, 7.59, 5.58], "Hf17": [9.29, 2.23, 4.74], "O29": [9.31, 6.06, 3.72], "O44": [7.73, 3.97, 4.76], "O58": [11.14, 7.18, 5.2], "O61": [5.87, 5.36, 7.05], "O76": [9.47, 3.21, 3.08], "O78": [9.05, 5.97, 6.56], "O80": [7.05, 6.52, 4.51], "O85": [8.2, 8.86, 4.31], "Si106": [7.87, 5.28, 3.8], "Pb108": [7.76, 4.48, 6.86]}}, {"charge": "−1", "unpaired_electrons": 1, "carriers": "on or beside the defect", "formation_energy_in_r2scan_ev": 10.02, "correction_included_in_hse06_ev": 0.14, "bonds_of_the_added_Pb": "O at 2.21, O at 2.22, O at 2.27, O at 2.30, O at 2.40 Å", "atoms_with_most_spin": [{"atom": "O61", "spin": 0.32, "from_the_added_atom_angstrom": 2.3, "bonds": "Hf at 2.10, Hf at 2.17, Pb at 2.27 Å"}, {"atom": "Pb108", "spin": 0.31}, {"atom": "O57", "spin": 0.21, "from_the_added_atom_angstrom": 2.2, "bonds": "Hf at 2.01, Hf at 2.18, Pb at 2.22 Å"}], "other_minima": [{"uncorrected_energy_over_this_in_hse06_ev": 0.08, "unpaired_electrons": 1}], "unpaired_electrons_tried_in_either_method": [1], "starts": {"HSE06": 2, "r²SCAN": 20}, "largest_force_ev_per_angstrom": 0.016, "relaxed_positions_of_atoms_that_moved_over_0.15_angstrom": {"Hf3": [6.66, 8.6, 3.11], "Hf8": [5.36, 6.31, 5.55], "Hf13": [8.44, 10.74, 5.19], "Hf16": [8.5, 7.16, 5.56], "Hf17": [9.29, 2.26, 4.75], "O21": [1.07, 6.87, 9.87], "O23": [0.97, 4.88, 5.75], "O24": [10.91, 7.89, 8.25], "O25": [3.6, 11.09, 3.98], "O27": [9.07, 8.08, 10.19], "O29": [9.1, 5.87, 3.62], "O30": [0.43, 11.04, 6.76], "O32": [10.13, 5.23, 1.31], "O35": [2.21, 9.19, 2.76], "O37": [0.74, 9.56, 9.43], "O39": [1.79, 8.01, 7.63], "O41": [7.33, 4.53, 8.99], "O44": [7.64, 3.73, 4.59], "O45": [8.37, 8.1, 7.6], "O49": [10.16, 12.13, 4.84], "O53": [11.15, 2.91, 4.97], "O55": [1.74, 5.29, 0.97], "O56": [2.62, 9.4, 5.48], "O58": [10.38, 6.54, 5.71], "O59": [4.7, 8.53, 3.86], "O61": [5.11, 4.94, 7.22], "O63": [4.63, 2.36, 4.22], "O65": [5.54, 7.39, 8.79], "O68": [6.22, 5.73, -0.03], "O69": [5.3, 6.96, 2.09], "O70": [7.13, 4.91, 2.2], "O71": [1.07, 7.41, 5.16], "O73": [4.64, 4.98, 4.25], "O74": [0.78, 10.84, 4.21], "O76": [9.22, 3.32, 2.89], "O77": [-0.01, 5.73, 3.51], "O78": [7.32, 5.82, 6.4], "O80": [6.84, 6.87, 4.24], "O81": [7.66, 7.42, 1.58], "O84": [10.25, 9.83, 5.51], "O85": [8.27, 8.86, 4.4], "O87": [4.92, 3.49, 1.96], "O89": [3.59, 7.07, 6.06], "Si90": [9.5, 8.53, 8.71], "Si91": [6.57, 6.22, 1.43], "Si93": [0.73, 8.07, 8.84], "Si96": [11.32, 11.02, 5.31], "Si98": [4.21, 3.69, 3.4], "Si99": [2.25, 10.21, 4.0], "Si102": [0.13, 6.09, 5.09], "Si106": [8.17, 4.54, 3.32], "Si107": [2.25, 7.9, 6.11], "Pb108": [6.95, 3.68, 6.78]}}, {"charge": "−2", "unpaired_electrons": 0, "carriers": "on or beside the defect", "lowest_of_the_charges_tried_at_fermi_levels": "above 1.96 eV", "formation_energy_in_r2scan_ev": 11.0, "correction_included_in_hse06_ev": 0.6, "bonds_of_the_added_Pb": "O at 2.36, O at 2.39, O at 2.44, O at 2.51, O at 2.52 Å", "unpaired_electrons_tried_in_either_method": [0, 2], "starts": {"HSE06": 1, "r²SCAN": 20}, "largest_force_ev_per_angstrom": 0.013, "relaxed_positions_of_atoms_that_moved_over_0.15_angstrom": {"Hf3": [6.68, 8.54, 3.18], "Hf4": [5.69, 0.7, 3.95], "Hf7": [3.82, 8.45, 1.9], "Hf8": [5.29, 6.25, 5.63], "Hf13": [8.46, 10.74, 5.19], "Hf16": [8.43, 7.07, 5.61], "Hf17": [9.32, 2.31, 4.77], "O21": [1.07, 6.87, 9.85], "O23": [0.99, 4.94, 5.74], "O24": [10.92, 7.89, 8.23], "O25": [3.64, 11.16, 3.96], "O27": [9.09, 8.05, 10.19], "O29": [9.08, 5.88, 3.6], "O30": [0.43, 11.01, 6.75], "O32": [10.15, 5.25, 1.3], "O35": [2.21, 9.29, 2.74], "O37": [0.75, 9.56, 9.44], "O39": [1.8, 8.06, 7.62], "O40": [2.59, 3.71, 2.96], "O41": [7.31, 4.52, 8.97], "O44": [7.69, 3.76, 4.61], "O45": [8.37, 8.08, 7.61], "O49": [10.18, 12.18, 4.87], "O53": [11.2, 2.98, 4.92], "O55": [1.7, 5.28, 0.97], "O56": [2.59, 9.49, 5.45], "O57": [9.11, 2.86, 6.63], "O58": [10.34, 6.49, 5.74], "O59": [4.71, 8.63, 3.79], "O61": [4.93, 5.1, 7.29], "O62": [3.23, 5.33, 9.91], "O63": [4.61, 2.33, 4.21], "O66": [5.01, 9.77, 1.17], "O68": [6.18, 5.7, 0.0], "O69": [5.31, 7.04, 2.07], "O70": [7.08, 4.9, 2.23], "O71": [0.98, 7.48, 5.18], "O73": [4.6, 4.94, 4.29], "O74": [0.82, 10.98, 4.19], "O76": [9.21, 3.35, 2.85], "O77": [-0.03, 5.77, 3.52], "O78": [7.24, 5.77, 6.46], "O79": [6.4, 10.47, 4.27], "O80": [6.8, 6.82, 4.28], "O84": [10.29, 9.85, 5.38], "O85": [8.25, 8.81, 4.48], "O87": [4.9, 3.48, 1.96], "O89": [3.56, 7.2, 5.92], "Si90": [9.51, 8.51, 8.71], "Si91": [6.55, 6.22, 1.43], "Si93": [0.74, 8.08, 8.83], "Si96": [11.34, 11.06, 5.28], "Si98": [4.18, 3.66, 3.41], "Si99": [2.27, 10.31, 3.97], "Si100": [0.51, 3.44, 6.11], "Si102": [0.1, 6.12, 5.1], "Si103": [2.23, 6.33, 10.81], "Si106": [8.17, 4.55, 3.32], "Si107": [2.2, 7.98, 6.07], "Pb108": [6.75, 3.45, 6.75]}}]}